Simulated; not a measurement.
{"formula": "CaMg4Ag5", "space_group": "P4/mmm", "property": "electric field gradients and quadrupole couplings", "method": {"name": "r²SCAN", "program": "dft", "known_error": "In our tests on 74 crystals, 83 quadrupole couplings of various elements lay typically 10% from the measured ones, and within 25% four times in five, though small ones can be far off."}, "notes": ["The gradients are for atoms at rest. Vzz is the tensor's principal value of largest size. A coupling is the size of eQVzz/h, for the isotope's tabulated quadrupole moment Q (Stone, IAEA, INDC(NDS)-0833, 2021). A site's number counts its element's sites in the structure's order."], "caution": "Some of these results are doubtful; see the notes after them.", "values": {"sites": {"Ca": {"Vzz_1e21_V_per_m2": -1.5, "asymmetry": 0.0, "isotope": "43Ca", "quadrupole_coupling_size_MHz": 1.48, "highest_NQR_line_MHz": 0.317}, "Mg1": {"Vzz_1e21_V_per_m2": 0.16, "asymmetry": 0.0, "Vzz_axis": "along c", "isotope": "25Mg", "quadrupole_coupling_size_MHz": 0.75, "highest_NQR_line_MHz": 0.225}, "Mg2": {"Vzz_1e21_V_per_m2": 0.06, "asymmetry": 0.0, "Vzz_axis": "along c (towards a neighbouring Mg)", "isotope": "25Mg", "quadrupole_coupling_size_MHz": 0.295, "highest_NQR_line_MHz": 0.089}, "Ag1": {"Vzz_1e21_V_per_m2": -1.3, "asymmetry": 0.0}, "Ag2": {"Vzz_1e21_V_per_m2": -1.01, "asymmetry": 0.0}, "Ag3": {"Vzz_1e21_V_per_m2": -1.27, "asymmetry": 0.0}}}, "structure": {"cell": {"a": 3.383, "c": 16.917}, "sites": [["Ca", "1a", 0, 0, 0], ["Mg", "2g", 0, 0, 0.2144], ["Mg", "2g", 0, 0, 0.4055], ["Ag", "1d", 0.5, 0.5, 0.5], ["Ag", "2h", 0.5, 0.5, 0.1243], ["Ag", "2h", 0.5, 0.5, 0.3106]], "relaxed_in": "r²SCAN", "starting_structure": "a calculated one from the Alexandria database"}, "ground_state": {"method": "r²SCAN", "program": "dft", "energy_above_hull_meV_per_atom": 24, "magnetic_order": "none"}, "notes_on_the_results": {"notes": ["At Mg2, a coarser mesh of k-points changes the gradient by 26%.", "At Ca, Ag1, Ag2 and Ag3, a coarser mesh of k-points may change the gradient by up to a quarter, or by 0.04 × 10²¹ V/m² where it is small."]}, "run_times": {"this_property": ["r²SCAN single point with electric field gradients, 2 runs (10 atoms): 8 s (1,014 k-points) and 15 s (2,028 k-points) on 16 vCPUs (AMD EPYC)."]}}